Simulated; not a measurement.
{"formula": "Ba2ZnWO6", "space_group": "Fm-3m", "property": "relaxed structure and ground state", "method": {"name": "r²SCAN", "program": "VASP 6.6.1", "in_general": "The crystal is relaxed with density functional theory in VASP, a plane-wave PAW code, using r²SCAN, a meta-GGA functional, with spin. DFT starts from a learned potential's guess (PET-MAD or PET-OMat) where that lies near the starting structure, and from the starting structure too where the guess goes far. A few collinear magnetic orders are tried wherever a moment survives, and the relaxation keeps the starting symmetry unless such an order lowers it. All this is at 0 K, for perfectly ordered crystals, without zero-point energy, spin–orbit coupling, a Hubbard U or long-range dispersion forces. VASP gives the energies, forces and stresses, and our own optimiser moves the atoms and the cell, with the stress corrected for the finite cutoff."}, "structure": {"cell": {"a": 8.129}, "sites": [["Ba", "8c", 0.25, 0.25, 0.25], ["Zn", "4a", 0, 0, 0], ["W", "4b", 0.5, 0.5, 0.5], ["O", "24e", 0.2628, 0, 0]], "relaxed_in": "r²SCAN", "starting_structure": "a calculated one from the Materials Project", "before_relaxation": {"space_group": "Fm-3m", "cell": {"a": 8.261}, "sites": [["Ba", "8c", 0.25, 0.25, 0.25], ["Zn", "4a", 0, 0, 0], ["W", "4b", 0.5, 0.5, 0.5], ["O", "24e", 0.2623, 0, 0]]}}, "values": {"volume_Å3_per_atom": 13.43, "density_g_per_cm3": 7.66, "formation_energy_eV_per_atom": -2.71, "cohesive_energy_eV_per_atom": 5.74, "band_gap_eV": 3.44, "least_direct_gap_eV": 3.54, "magnetic_order": "none"}, "notes_on_the_results": {"notes": ["Relaxed Ba₂ZnWO₆: space group Fm-3m, 10 atoms in the primitive cell, 13.43 Å³ per atom, 7.66 g/cm³", "Neighbours: Ba has 12 O at 2.88 Å [BaO₁₂ cuboctahedron]. Zn has 6 O at 2.14 Å [ZnO₆ octahedron]. W has 6 O at 1.93 Å [WO₆ octahedron]. O has 1 W at 1.93 Å, 1 Zn at 2.14 Å (W–O–Zn 180°) and 4 Ba at 2.88 Å. The shortest Ba–Zn distance is 3.52 Å and Ba–W 3.52 Å.", "Formation energy: −2.710 eV per atom, from bcc Ba (space group Im-3m), hcp Zn (space group P6_3/mmc), bcc W (space group Im-3m) and O₂ molecules.", "Magnetism: no moments survive from a start with parallel spins.", "Band gap (r²SCAN): 3.44 eV, indirect, from a point near k = (0.44, 0.44, 0.05) to X. The least direct gap is 3.54 eV, at X. Here k is in the reciprocal axes of the conventional cell."]}, "run_times": {"this_calculation": ["VASP, r²SCAN single point, 2 runs (10 atoms): 64 s (4×4×4 k-mesh, spin-polarised, light settings) and 69 s (6×6×6 k-mesh) on 4 vCPUs (AMD EPYC).", "The learned potential PET-OMat, finite-difference Hessian to precondition DFT's relaxation (10 atoms): 9 s on 4 vCPUs (AMD EPYC).", "VASP, r²SCAN relaxation (10 atoms, 4×4×4 k-mesh, 2 steps): 1.8 min on 4 vCPUs (AMD EPYC).", "VASP, r²SCAN single point with band energies (10 atoms, 4×4×4 k-mesh, bands at 73 k-points): 3.3 min on 4 vCPUs (AMD EPYC).", "Together these used 30 vCPU-minutes."]}}